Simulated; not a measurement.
{"property": "core-level binding energies and their shifts (XPS)", "molecule": "ZnEt2", "molecule_name": "diethylzinc", "structure_from": "One conformer of a single free molecule, which r²SCAN+rVV10 in our DFT code relaxed from the learned potential OrbMol's. Some such vapours are largely dimers, and some of these compounds may never have been made.", "series": ["Core levels of compounds of Zn, as free molecules, changing the ligands", "Core levels of the compounds MEt2, as free molecules, changing the central atom M"], "definition": "A binding energy is the energy that takes one electron out of that atom's core shell, with the other electrons relaxed and the nuclei held, as in the main line of an X-ray photoelectron spectrum (XPS). It counts from the vacuum level. A shift is this line less the other, so that a positive one is a higher binding energy. Its initial-state part is the change in the depth of the shell's Kohn–Sham level without a hole, and its final-state part is the rest, which is negative where the hole is better screened. Satellites, multiplets and vibrations are left out.", "method": "Plane-wave PAW DFT in VASP 6.6.1, in r²SCAN, HSE06, RPBE and PBEsol, all on that one structure, with a cutoff of 450 eV, real-space projectors, Gaussian smearing of 0.05 eV and a cube 18 Å wide, with the Coulomb kernel cut off. The PAW files are Zn, C and H. Each energy is the difference of two self-consistent total energies, with and without the hole (ΔSCF). The hole is spherical and has no spin, and the rest of the core is frozen. The runs have no spin. The electron leaves the molecule. With a hole the bands' fillings are held, with few or no empty bands, so VASP's warnings of too few bands and of their order are expected. The energy is minimised until a step gains under 3 meV, or for at most 40 steps (twice, if those still gain over 30), in PBEsol from the ground state's orbitals, and then in each other functional from the last one's. That aims at the state which grows out of the ground state, though where the hole pulls an empty level down, electrons can drift into it. Charges are Bader's, from critic2, and count the hole's own. They're only a rough guide to a shift, since a hole makes its atom's basin swell, and the border between two atoms of one element moves easily.", "scale": "The calculation gives only differences, so each functional is made to match one measured line of each element, which no shift depends on: Zn 2p3/2 at 1021.8 eV from the Fermi level in zinc (as given by the X-Ray Data Booklet), with HSE06 made to match r²SCAN on ZnMe2 gas instead; C 1s at 290.84 eV in CH4 gas (as given by Wang and Chong, 2025). ", "known_errors": "Our lab check was on free molecules. r²SCAN missed 90 measured shifts between two gases or two atoms of one by 0.14 eV on average, or 7% of their mean size (HSE06 by 0.16 eV, RPBE by 0.21 eV and PBEsol by 0.17 eV), and by 0.8 at most, and had the right sign in 86 of the 86 of 0.2 eV or more. That met our own marks. It didn't cover all of this molecule's elements. The scale of Zn is set in a metallic crystal, and carries over to other materials less well. On such scales r²SCAN's binding energies of gases were off from measurements by -0.1 to +0.1 eV for Sn, -1.2 to -0.3 eV for Ti, -1.1 to -0.3 eV for Cr, +0.3 to +0.4 eV for Fe and +0.2 to +0.9 eV for Co (at most 0.3%), and no other element was tested. A distance between such a line and another element's has that error too, and shifts between like compounds should be surer. On the molecules by which we chose the PAW files, r²SCAN's shifts differed on average from those of all-electron PySCF, whose whole core relaxes, by 0.14 eV for Zn (6%; 3 molecules; 0.29 eV in the final-state part alone) and 0.05 eV for C (1%; 10 molecules; 0.03 eV in the final-state part alone). A line also depends on its structure: bonds 0.02 Å shorter moved one molecule's Hf 4f by 0.22 eV.", "lines": [{"line": "Zn 2p3/2", "atom": "Zn1", "which_is": "Zn bonded to 2 C", "atoms_like_it_with_itself": 1, "bond_lengths_ang": {"C": [1.93, 1.93]}, "binding_energy_eV": {"r²SCAN": 1028.42, "HSE06": 1028.41, "RPBE": 1028.28, "PBEsol": 1028.37}, "shifts": [{"from": "free ZnMe2's Zn bonded to 2 C", "eV": {"r²SCAN": -0.27, "HSE06": -0.28, "RPBE": -0.28, "PBEsol": -0.29}, "initial-state_part_in_r²SCAN_eV": -0.05, "final-state_part_in_r²SCAN_eV": -0.22}], "in_r²SCAN": {"bader_charge_without_and_with_the_hole_e": [0.75, 1.3]}}, {"line": "C 1s", "atom": "C2", "which_is": "C bonded to 3 H and C", "atoms_like_it_with_itself": 2, "bond_lengths_ang": {"H": [1.09, 1.09, 1.09], "C": [1.53]}, "binding_energy_eV": {"r²SCAN": 290.37, "HSE06": 290.37, "RPBE": 290.33, "PBEsol": 290.41}, "shifts": [{"from": "free CH4's C bonded to 4 H", "eV": {"r²SCAN": -0.47, "HSE06": -0.47, "RPBE": -0.51, "PBEsol": -0.43}, "initial-state_part_in_r²SCAN_eV": 0.18, "final-state_part_in_r²SCAN_eV": -0.65}], "in_r²SCAN": {"bader_charge_without_and_with_the_hole_e": [0.06, -1.09]}}, {"line": "C 1s", "atom": "C3", "which_is": "C bonded to 2 H, C and Zn", "atoms_like_it_with_itself": 2, "bond_lengths_ang": {"H": [1.1, 1.1], "C": [1.53], "Zn": [1.93]}, "binding_energy_eV": {"r²SCAN": 289.46, "HSE06": 289.47, "RPBE": 289.43, "PBEsol": 289.62}, "shifts": [{"from": "free CH4's C bonded to 4 H", "eV": {"r²SCAN": -1.39, "HSE06": -1.37, "RPBE": -1.41, "PBEsol": -1.22}, "initial-state_part_in_r²SCAN_eV": -0.08, "final-state_part_in_r²SCAN_eV": -1.31}], "in_r²SCAN": {"bader_charge_without_and_with_the_hole_e": [-0.32, -1.14]}}], "agreement_of_the_functionals": {"shifts_whose_sign_they_agree_on": 3, "shifts_whose_sign_they_disagree_on": 0, "their_mean_span": "0.09 eV, or 13% of the shifts' mean size"}, "structure": {"about": "In Å. The atoms with lines are numbered.", "atoms": ["Zn1 0.00 0.00 0.00", "C2 -1.17 -1.95 1.84", "C3 -0.09 -0.87 1.72", "C 1.48 1.41 -2.09", "C 0.09 0.86 -1.72", "H 1.48 1.89 -3.07", "H 1.82 2.16 -1.37", "H 2.23 0.63 -2.11", "H -0.23 0.14 -2.49", "H -0.65 1.67 -1.75", "H -1.02 -2.75 1.12", "H -1.18 -2.41 2.83", "H -2.17 -1.55 1.66", "H -0.25 -0.10 2.49", "H 0.89 -1.29 1.94"]}, "run_times": ["the ground state of a molecule in VASP, in PBEsol and then RPBE and then r²SCAN and then HSE06 (15 atoms): 227 s on 16 vCPUs (AMD EPYC).", "a core hole of a molecule in VASP, in PBEsol and then RPBE and then r²SCAN and then HSE06, 3 runs (15 atoms): 168 to 217 s each on 16 vCPUs (AMD EPYC)."]}